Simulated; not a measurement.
{"material": "amorphous Al₂₉Ta₂₇Hf₂₅Si₁₉ oxide", "nominal_atomic_percent": {"Al": 9.7, "Hf": 8.36, "O": 66.56, "Si": 6.35, "Ta": 9.03}, "how_its_cells_were_made": "The learned potential PET-MAD-S 1.6 cooled 6 melts of about 98 atoms (starting temperature 4100 to 4500 K) at 90 to 99 K/ps, with its pressure corrected to DFT's, to 45% of their starting temperature, and then to 300 K in a few ps. VASP, in r²SCAN+rVV10 without spin, then relaxed each glass's atoms and volume at 0 K. Springs kept the hot anions from pairing. So fast a quench leaves more disorder than a real glass has, and the composition may really crystallise or unmix.", "cell": "Number 5 of 6. One cell's values scatter about the glass's.", "atoms_in_the_cell": {"Al": 11, "Hf": 9, "O": 69, "Si": 6, "Ta": 9}, "structure": {"method": "A learned potential's quench, last relaxed in r²SCAN+rVV10 by our DFT code.", "cubic_cell_side_angstrom": 10.905, "positions_angstrom": {"Al": [[9.97, 4.89, 7.09], [10.09, 3.85, 2.05], [7.05, 2.41, 8.23], [8.65, 10.31, 1.69], [4.66, 10.15, 9.47], [4.19, 6.87, 2.37], [9.66, 3.92, 9.99], [3.87, 6.09, 5.37], [1.3, 4.89, 4.63], [5.63, 7.76, 7.84], [8.37, 6.37, 8.96]], "Hf": [[4.54, 3.45, 3.37], [3.79, 8.98, 5.09], [10.79, 10.49, 4.64], [0.79, 7.48, 6.32], [1.67, 10.67, 7.56], [3.42, 7.41, 10.39], [7.6, 10.37, 8.06], [8.48, 7.68, 6.09], [10.79, 8.69, 9.55]], "O": [[7.02, 2.4, 10.02], [7.47, 0.73, 1.69], [10.79, 0.39, 6.77], [5.19, 4.55, 10.11], [0.58, 3.68, 3.6], [5.16, 1.5, 2.83], [10.31, 3.15, 6.91], [4.45, 5.12, 2.18], [4.26, 2.34, 0.31], [7.25, 5.99, 2.13], [3.42, 9.29, 10.29], [1.81, 9.73, 5.64], [0.74, 5.72, 1.13], [5.04, 7.02, 0.8], [10.2, 10.78, 0.94], [6.79, 0.31, 4.3], [7.6, 3.17, 4.3], [1.06, 6.58, 3.95], [9.28, 4.58, 0.64], [1.01, 8.72, 7.89], [2.69, 7.44, 1.69], [4.64, 9.71, 3.34], [7.28, 6.14, 10.47], [1.96, 2.35, 9.77], [9.48, 7.17, 10.19], [4.28, 7.22, 4.04], [3.69, 10.77, 8.08], [8.85, 4.69, 8.61], [6.2, 3.49, 1.62], [9.27, 2.34, 2.42], [9.11, 9.62, 9.08], [0.85, 1.01, 3.66], [9.92, 6.87, 7.54], [10.27, 8.49, 5.34], [6.03, 1.0, 7.76], [4.39, 0.25, 5.28], [2.72, 5.03, 10.51], [0.66, 8.71, 0.58], [2.86, 2.63, 2.89], [0.79, 9.32, 2.94], [1.41, 7.02, 9.8], [4.79, 2.84, 5.54], [2.38, 1.49, 6.72], [2.74, 7.29, 6.0], [4.19, 2.88, 8.2], [0.63, 2.67, 1.39], [8.71, 5.37, 5.86], [7.29, 7.1, 7.75], [9.85, 7.35, 2.19], [3.05, 4.74, 4.57], [8.5, 1.42, 7.72], [6.74, 3.68, 7.12], [9.41, 4.99, 3.23], [9.4, 1.3, 5.16], [9.21, 10.49, 3.36], [5.55, 0.2, 10.63], [6.03, 9.29, 8.75], [5.13, 8.47, 6.33], [0.6, 5.39, 6.19], [4.43, 7.06, 8.84], [1.74, 0.31, 1.06], [9.99, 2.2, 10.08], [0.31, 4.6, 9.54], [7.94, 9.55, 6.41], [5.87, 4.84, 4.59], [0.75, 10.75, 9.43], [7.6, 7.13, 4.44], [4.75, 5.41, 6.71], [7.94, 8.81, 1.09]], "Si": [[0.7, 10.08, 1.48], [9.78, 1.69, 6.72], [5.61, 4.19, 6.13], [1.29, 2.36, 2.9], [1.17, 5.55, 10.45], [5.26, 0.21, 3.83]], "Ta": [[6.15, 1.68, 0.63], [3.62, 3.41, 9.89], [0.86, 7.3, 2.27], [0.65, 1.39, 10.66], [8.18, 1.53, 3.67], [7.88, 5.24, 4.16], [8.46, 7.04, 0.99], [5.96, 5.23, 0.76], [4.22, 1.42, 6.88]]}}, "density": {"method": "The volume that VASP's r²SCAN+rVV10 gave after the learned potential's quench.", "known_error": "It was 4% from the measured density (root mean square) in 45 oxide glasses and dense films.", "g_per_cm3": 6.15}, "thermal_conductivity": {"method": "Calculated by the harmonic theory of Allen and Feldman, in r²SCAN+rVV10 without spin, by our plane-wave PAW DFT code. That relaxed the cell's atoms again at its volume, to 0.003 eV/Å, and found its force constants by perturbation theory, at 500 eV and Γ. They were interpolated to 4×4×4 wavevectors, with the long-ranged forces of the Born charges. A mode's diffusivity sums its couplings to the others by the heat flux, and we gave that sum's delta function a Gaussian's standard deviation of 1.2 meV, which is four spacings of the lower half of the modes. The modes have Bose–Einstein statistics, and the structure is frozen at every temperature. Anharmonicity, the long free paths of sound waves, any electrons' heat and a film's interfaces are left out.", "known_error": "It usually reads low, and it failed its check on films. For about 55 bulk oxide glasses at room temperature, it gave a median 0.8 of the measured value, and 0.65 to 1.1 for eight in ten. About a quarter of those were measured as diffusivities, which we multiplied by our own heat capacities. For 19 oxide and nitride films the median was 0.8 too, but that range was 0.5 to 1.6, and it predicted the changes between one laboratory's films no better than assuming none. In–Zn and In–Ga–Zn oxides read 0.45 to 0.75, and no oxide of Hf or Zr could be checked. Other temperatures are nearly unchecked, and the cold values can be much lower still, as Si₃N₄'s was at 100 K.", "at_300_k_w_per_m_k": 0.699, "along_x_y_and_z_at_300_k_w_per_m_k": [0.68, 0.755, 0.662], "by_temperature_w_per_m_k": {"100 K": 0.341, "150 K": 0.472, "200 K": 0.57, "250 K": 0.644, "300 K": 0.699, "400 K": 0.773, "500 K": 0.817, "600 K": 0.845}}, "dielectric_response": {"method": "Perturbation theory in r²SCAN+rVV10 by our DFT code, on a shifted 2×2×2 mesh, with the ions' part from the harmonic modes at Γ. One soft mode can dominate that part in a cell.", "known_error": "These weren't themselves checked against measurements. In 356 oxide cells both constants were a median 2% above those of a method in VASP, whose static constant erred by about 25% against measured oxides. That one was 1.6 to 1.8 times too high for five of nine films with much La or Zr, and only 0.4 to 0.6 of the four highest measured constants, those of Nb₂O₅, SrTa₂O₆, LaLuO₃ and a bismuth borate.", "electronic_dielectric_constant": 3.52, "static_dielectric_constant": 12.3, "mean_born_charges_e": {"Al": 3.05, "Hf": 4.69, "O": -2.14, "Si": 3.43, "Ta": 5.7}}, "run_times": ["r²SCAN+rVV10 relaxation, perturbation theory with a field and Allen–Feldman sums in our DFT code (104 atoms): 574 s on 16 vCPUs (AMD EPYC)."]}